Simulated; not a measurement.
{"formula": "LiEu2(CN2)I3", "space_group": "Fd-3m", "property": "Bader charges", "method": {"name": "r²SCAN, with Bader's analysis of the density", "program": "our DFT code", "known_error": "In our tests on over 100 crystals, our DFT code's and VASP's mean charges of an element differed by 0.01 e in the median, and by about 0.3 e at most, in perchlorates, where our DFT code's match a calculation with all the electrons."}, "notes": ["A Bader charge is not an oxidation state: in a salt it's usually smaller, and in an alloy it also counts how the atoms share the space.", "Our own script averages the atoms' charges, and gives any maximum of the density on a bond between two like atoms of a non-metal or metalloid to those atoms.", "The values leave out spin–orbit coupling.", "The remaining notes are on the crystal's structure and ground state.", "r²SCAN can make the volume of a compound of divalent Eu 5% too small.", "r²SCAN puts europium's filled 4f states too high, so the real gap may be much wider than r²SCAN's.", "With spin–orbit coupling a gap in r²SCAN is usually too narrow, so it needn't be nearer the real one than the gap without.", "r²SCAN can choose the wrong magnetic order, or give one to a crystal that really has none."], "caution": "The crystal's structure or ground state is in some doubt; see the notes after the results.", "structure": {"origin_choice": 2, "cell": {"a": 15.193}, "sites": [["Li", "16c", 0, 0, 0], ["Eu", "32e", 0.283, 0.283, 0.283], ["C", "16d", 0.5, 0.5, 0.5], ["N", "32e", 0.4532, 0.4532, 0.4532], ["I", "48f", 0.3246, 0.125, 0.125]], "relaxed_in": "r²SCAN", "starting_structure": "a measured one from the Crystallography Open Database"}, "values": {"mean_charges_e": {"Li": 0.9, "Eu": 1.56, "C": 1.73, "N": -1.65, "I": -0.81}, "mean_basin_volumes_Å3": {"Li": 4.0, "Eu": 20.8, "C": 6.4, "N": 16.6, "I": 44.6}}, "ground_state": {"method": "r²SCAN", "program": "our DFT code", "energy_above_hull_meV_per_atom": 0, "magnetic_order": "ferromagnetic"}, "notes_on_the_results": {"notes": ["The remaining notes are on the crystal's structure and ground state.", "The competing phase LiI in space group P6_3mc has its ions in tetrahedra, and isn't the usual form, which is rock salt.", "The ground state's band edges weren't searched for again with spin–orbit coupling, so its gap with that may be too wide."]}, "run_times": {"this_property": ["Our DFT code, r²SCAN single point with Bader charges (36 atoms, 4×4×4 k-mesh, spin-polarised): 66 s on 16 vCPUs (AMD EPYC)."]}}